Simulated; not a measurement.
{"formula": "KLiCdSe2", "space_group": "P3m1", "property": "band gap", "method": {"name": "HSE06, without phonons or spin–orbit coupling, but for the values that name the coupling", "program": "dft", "known_error": "In our tests on 150 semiconductors to which it gave 1 to 4 eV, HSE06 missed the measured gap by 0.3 eV on average, and was up to about 1 eV too narrow in ionic ones."}, "notes": ["The change that spin–orbit coupling makes to the gap is from HSE06 made self-consistent with it.", "In our tests on 16 gaps under 4 eV, HSE06 with the coupling was 0.2 eV narrower than measured on average, and it can be 1 eV narrower in an ionic crystal."], "structure": {"cell": {"a": 4.351, "c": 7.842}, "sites": [["K", "1a", 0, 0, 0], ["Li", "1b", "1/3", "2/3", 0.3405], ["Cd", "1c", "2/3", "1/3", 0.5937], ["Se", "1b", "1/3", "2/3", 0.7179], ["Se", "1c", "2/3", "1/3", 0.2623]], "relaxed_in": "r²SCAN+rVV10", "starting_structure": "a calculated one, made by putting other elements into a structure from the Materials Project or the Crystallography Open Database and relaxing it with the learned potential PET-OMat"}, "values": {"band_gap_eV": 2.1, "gap_type": "direct", "valence_top_at": "Γ", "conduction_bottom_at": "Γ", "least_direct_gap_eV": 2.1, "band_gap_with_spin_orbit_eV": 1.96, "least_direct_gap_with_spin_orbit_eV": 1.96}, "ground_state": {"method": "r²SCAN+rVV10", "program": "dft", "energy_above_hull_meV_per_atom": 0, "band_gap_eV": 1.59, "magnetic_order": "none"}, "run_times": {"this_property": ["HSE06 single point with band energies (5 atoms, 81 k-points, bands at 1 k-point): 17 s on 16 vCPUs (Intel Xeon).", "r²SCAN+SOC single point with band energies (5 atoms, 75 k-points, with a search for the band edges over many further k-points): 6 s on 16 vCPUs (Intel Xeon).", "HSE06+SOC single point (5 atoms, 81 k-points): 70 s on 16 vCPUs (Intel Xeon).", "r²SCAN single point, 2 runs (5 atoms): 6 s (81 k-points) and 12 s (375 k-points) on 4 vCPUs (Intel Xeon).", "r²SCAN single point with band energies, 2 runs (5 atoms, 81 k-points): 7 s (bands at 7 k-points) and 14 s (bands at 68 k-points) on 4 vCPUs (Intel Xeon).", "Together these used 27 vCPU-minutes."]}}